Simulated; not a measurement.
{"formula": "Sc2ZrZn", "space_group": "P4/mmm", "property": "magnetic ground state among collinear orders", "method": {"name": "r²SCAN", "program": "dft", "known_error": "On metals with no moment on V to Ni or in an f shell in our tests, it told rightly whether a magnet has a net moment or is an antiferromagnet in 4 of 7, gave moments to 7 of 18 that have no magnetic order, and made weak magnets' moments several times too large. Its competing phases and elements may have used any of our builds. Put on one zero, their energies agreed within 0.13 meV per atom in nine of ten, but about one magnetic run in fifty ended in another state."}, "notes": ["The moments are spins alone, and a site's is that within a sphere whose radius is about 0.4 of its atom's shortest bond."], "caution": "Some of these results are doubtful; see the notes after them.", "structure": {"cell": {"a": 3.238, "c": 8.086}, "sites": [["Sc", "2g", 0, 0, 0.2792], ["Zr", "1c", 0.5, 0.5, 0], ["Zn", "1d", 0.5, 0.5, 0.5]], "relaxed_in": "r²SCAN", "starting_structure": "a calculated one from the Alexandria database"}, "values": {"magnetic_order": "antiferromagnetic", "kind_of_order_is_decided_in_this_method": false, "net_moment_μB_per_formula_unit": 0.0, "site_moments_μB": {"Zr": [0.29, -0.29]}, "list_of_orders": [{"order": "the ground state's order (spins opposed in all of the Zr–Zr pairs at 3.24 Å)", "energy_meV_per_magnetic_atom": -3.8}, {"order": "no moments", "energy_meV_per_magnetic_atom": 0}]}, "ground_state": {"method": "r²SCAN", "program": "dft", "energy_above_hull_meV_per_atom": 33}, "notes_on_the_results": {"notes": ["By their coarse meshes of k-points, the list's energies can be several meV off.", "The magnetic order is undecided, since the lowest states are too close to rank with confidence. The values are for one of them. Spins are opposed in all of the Zr–Zr pairs at 3.24 Å and in none at 4.58 Å. The spins form alternating (110) layers, 2.3 Å apart. Only some starts reach its moments, and DFT often gives such a metal moments that the real one lacks, so this one's may not be real.", "This is the lowest state found from eight collinear starts. The list's distances and energies, per Zr, are from rougher runs with fewer k-points, on the structure relaxed from parallel spins. With the full k-points, and relaxed only where that promised a gain, this state lies 3.0 meV per Zr below the state without moments. Relaxing this order promised next to no gain, so its structure is the one to which the parallel start relaxed."]}}